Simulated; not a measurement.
{"formula": "Hf2PdAl", "space_group": "P4/nmm", "property": "Bader charges", "method": {"name": "r²SCAN, with Bader's analysis of the density", "program": "our DFT code", "known_error": "In our tests on over 100 crystals, our DFT code's and VASP's mean charges of an element differed by 0.01 e in the median, and by about 0.3 e at most, in perchlorates, where our DFT code's match a calculation with all the electrons."}, "notes": ["Sites are numbered by element in the order of the structure's list, and are given only where an element's atoms differ by 0.05 e or more.", "A Bader charge is not an oxidation state: in a salt it's usually smaller, and in an alloy it also counts how the atoms share the space.", "Our own script averages the atoms' charges, and gives any maximum of the density on a bond between two like atoms of a non-metal or metalloid to those atoms.", "Electrons between the atoms, as in an electride, count as an atom's unless the density has a maximum there.", "The values leave out spin–orbit coupling."], "values": {"mean_charges_e": {"Hf": 0.69, "Pd": -1.48, "Al": 0.11}, "charges_of_unlike_sites_e": {"Hf1": 0.37, "Hf2": 1.0}, "mean_basin_volumes_Å3": {"Hf": 18.3, "Pd": 21.3, "Al": 15.8}}, "structure": {"origin_choice": 2, "cell": {"a": 4.331, "c": 7.861}, "sites": [["Hf", "2a", 0.75, 0.25, 0], ["Hf", "2c", 0.25, 0.25, 0.2851], ["Pd", "2b", 0.75, 0.25, 0.5], ["Al", "2c", 0.25, 0.25, 0.7219]], "relaxed_in": "r²SCAN", "starting_structure": "a calculated one from the Alexandria database"}, "ground_state": {"method": "r²SCAN", "program": "our DFT code", "energy_above_hull_meV_per_atom": 77, "magnetic_order": "none"}, "run_times": {"this_property": ["Our DFT code, r²SCAN single point with Bader charges (8 atoms, 576 k-points): 34 s on 4 vCPUs (AMD EPYC)."]}}